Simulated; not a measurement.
{"formula": "Cr2VMoO6", "space_group": "R3", "property": "relaxed structure and formation energy", "method": {"name": "r²SCAN+U (U = 1 eV on Cr, 1 eV on V and 2.7 eV on Mo)", "program": "our DFT code", "known_error": "On oxides and halides with a U in our tests, it missed measured formation enthalpies by 0.03 eV per atom and volumes by 1% on average. Its competing phases and elements may have used any of our builds. Put on one zero, their energies agreed within 0.13 meV per atom in nine of ten, but about one magnetic run in fifty ended in another state."}, "notes": ["A learned potential took the relaxation's first steps, and DFT finished it. No distortion of lower symmetry was looked for, except any that an order of spins or orbitals brings, so the crystal may be unstable against one.", "The hull is built from a list of measured and predicted phases of these elements, in the same method. Most of those were relaxed by a learned potential and then loosely by DFT, which in a few left the potential's cell as it was.", "The energies of the metals with a U, and of O₂, F₂ and Cl₂, each have a shift that is fitted to measured formation enthalpies.", "A label such as Cr1 counts that element's sites, in the structure's order.", "The formation energy is relative to Cr's fitted energy, V's fitted energy, Mo's fitted energy and O₂'s fitted energy.", "Our list of phases has no other structure of this formula, so none was compared.", "In r²SCAN+U, our DFT code puts Mo₂O₃, of which our lists have no measured sample, 0.2 eV per Mo below a mixture of Mo and MoO₂, with the metal at its fitted energy. VASP, whose U acts on other orbitals, puts it 0.1 eV above. So the energy of a reaction in which trivalent Mo changes its valence is unsure by a few tenths of an eV per Mo, which can bear on the energy above the hull. The U also works against Mo–Mo bonds, and removes the pairs of MoO₂'s measured structure.", "The gap in r²SCAN+U may be too narrow, but a U on Mo or W can also open a gap in a crystal that is really a metal.", "r²SCAN+U can choose the wrong magnetic order, or give one to a crystal that really has none."], "caution": "Some of these results are doubtful; see the notes after them.", "values": {"formation_energy_eV_per_atom": -2.276, "energy_above_hull_meV_per_atom": 22, "band_gap_eV": 1.38, "gap_is_direct": false, "least_direct_gap_eV": 1.4, "density_g_per_cm3": 5.55, "volume_Å3_per_atom": 10.38, "magnetic_order": "ferrimagnetic", "kind_of_order_is_decided_in_this_method": true, "net_moment_μB_per_formula_unit": 1.0, "dimensions_of_bonding": 3, "is_polar": true, "nearest_neighbours_Å": {"Cr–O": 1.96, "V–O": 2.0, "Mo–O": 2.1}, "neighbours": {"Cr1": "6 O (3 at 1.96 and 3 at 2.06 Å) [CrO₆ octahedron, angles 84 to 98°]", "Cr2": "6 O (3 at 1.98 and 3 at 2.05 Å) [CrO₆ octahedron, angles 80 to 96°]", "V": "6 O (3 at 2.00 and 3 at 2.05 Å) [VO₆ octahedron, angles 80 to 102°]", "Mo": "6 O (3 at 2.10 and 3 at 2.13 Å) [MoO₆ octahedron, angles 81 to 101°]", "O1": "2 Cr at 1.98 and 2.06 Å, 1 V at 2.00 Å and 1 Mo at 2.13 Å", "O2": "2 Cr at 1.96 and 2.05 Å, 1 V at 2.05 Å and 1 Mo at 2.10 Å"}, "shortest_distances_of_other_pairs_Å": {"Cr–Mo": 2.73, "Cr–V": 2.76, "V–Mo": 3.73, "Cr–Cr": 3.74}, "lowest_mixture_of_other_formulas": [{"formula": "Cr2O3", "space_group": "R-3c", "share_of_atoms": 0.5, "formation_energy_eV_per_atom": -2.375, "structure_is_from": "the Materials Project"}, {"formula": "Mo2O3", "space_group": "R-3c", "share_of_atoms": 0.25, "formation_energy_eV_per_atom": -1.926, "structure_is_by_analogy": true}, {"formula": "V2O3", "space_group": "C2/c", "share_of_atoms": 0.25, "formation_energy_eV_per_atom": -2.517, "structure_is_from": "the Materials Project"}], "energy_above_that_mixture_meV_per_atom": 22}, "structure": {"cell": {"a": 5.077, "c": 13.95}, "sites": [["Cr", "3a", 0, 0, 0], ["Cr", "3a", 0, 0, 0.4994], ["V", "3a", 0, 0, 0.697], ["Mo", "3a", 0, 0, 0.1957], ["O", "9b", 0.0118, 0.3196, 0.0939], ["O", "9b", 0.0214, 0.7128, 0.598]], "relaxed_in": "r²SCAN+U (U = 1 eV on Cr, 1 eV on V and 2.7 eV on Mo)", "before_relaxation": {"source": "a calculated one from the Alexandria database", "space_group": "R3", "cell": {"a": 5.208, "c": 14.003}, "sites": [["Cr", "3a", 0, 0, 0], ["Cr", "3a", 0, 0, 0.498], ["V", "3a", 0, 0, 0.6987], ["Mo", "3a", 0, 0, 0.1977], ["O", "9b", 0.0085, 0.3159, 0.0959], ["O", "9b", 0.0182, 0.7127, 0.5989]]}}, "notes_on_the_results": {"notes": ["Through its 6 O, Cr1 shares a face with 1 Mo, edges with 3 V, and corners with 6 Cr (Cr–O–Cr 135 to 138°) and 3 Mo. Through its 6 O, Cr2 shares a face with 1 V, edges with 3 Mo, and corners with 6 Cr (Cr–O–Cr 135 to 138°) and 3 V. Through its 6 O, V shares a face with 1 Cr, edges with 3 Cr, and corners with 3 Cr and 6 Mo. Through its 6 O, Mo shares a face with 1 Cr, edges with 3 Cr, and corners with 3 Cr and 6 V.", "Occupations of the d shells' natural orbitals, out of 1 for each spin, with U = 1 eV on Cr and 2.7 eV on Mo and 1 eV on V: Cr1, majority 0.98 × 2, 0.97, 0.30 × 2 and minority 0.24 × 2, 0.12, 0.09 × 2; Cr2, majority 0.98 × 2, 0.97, 0.31 × 2 and minority 0.24 × 2, 0.11, 0.10 × 2; V, majority 0.98 × 2, 0.25 × 2, 0.14 and minority 0.21 × 2, 0.10, 0.07 × 2; Mo, majority 0.96 × 2, 0.95, 0.31 × 2 and minority 0.26 × 2, 0.13, 0.10 × 2.", "The electrons with a U may settle in several states, and this is the lowest that a search found in this cell.", "The band gap is indirect, from a point near k = (0.21, 0.27, 0.32) to a point near k = (0.33, 0.04, 0.1). Both edges of the gap belong to the minority spin. The least direct gap within one spin lies at a point near k = (0.22, 0.18, 0.14). Here k is in the reciprocal axes of the conventional cell."]}, "run_times": {"relaxation_and_ground_state": ["The learned potential PET-OMat, first guess at the structure, which DFT may not use (10 atoms): 9 s on 4 vCPUs (AMD EPYC).", "Our DFT code, r²SCAN+U single point, 23 runs: from 5 s (10 atoms, 98 k-points, spin-polarised, light settings) to 20 s (20 atoms, 49 k-points, spin-polarised, light settings) on 4 vCPUs (AMD EPYC), summing to 4.6 min.", "Our DFT code, r²SCAN+U single point, 19 runs (spin-polarised): from 10 s (20 atoms, 54 k-points, light settings) to 19 s (20 atoms, 256 k-points) on 16 vCPUs (AMD EPYC), summing to 4.4 min.", "Our DFT code, r²SCAN+U search for the lowest filling of the orbitals, 2 runs (10 atoms, 3×3×3 k-mesh, spin-polarised, light settings): 9 to 49 s each on 4 vCPUs (AMD EPYC).", "Our DFT code, r²SCAN+U relaxation, 6 runs (spin-polarised): from 12 s (10 atoms, 98 k-points, 7 steps) to 54 s (20 atoms, 60 k-points, 7 steps) on 16 vCPUs, summing to 2.7 min.", "Our DFT code, r²SCAN+U single point with band energies, 3 runs (10 atoms, 8×8×8 k-mesh, spin-polarised): from 14 s (bands at 15 k-points) to 17 s (bands at 93 k-points) on 16 vCPUs (AMD EPYC), summing to 46 s.", "Together these used 2.5 vCPU-hours."]}}